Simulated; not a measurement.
{"formula": "Ta5V5Si6", "space_group": "Amm2", "property": "magnetic ground state among collinear orders", "method": {"name": "r²SCAN", "program": "dft", "known_error": "On metals of V to Ni other than oxides and halides in our tests, it told rightly whether a magnet has a net moment or is an antiferromagnet in 82 of 96, made strong magnets' net moments 14% too large on average, and gave moments to 13 of 22 that have no magnetic order. Its competing phases and elements may have used any of our builds. Put on one zero, their energies agreed within 0.13 meV per atom in nine of ten, but about one magnetic run in fifty ended in another state."}, "notes": ["The moments are spins alone, and a site's is that within a sphere whose radius is about 0.4 of its atom's shortest bond.", "A label such as Ta1 counts that element's sites, in the structure's order.", "The values with spin–orbit coupling rest on a further run, with no atom moved and the spins started along c. All the others leave it out.", "Moments that are too large can reverse the polarisation's sign, as they do in iron.", "In our tests r²SCAN made most magnetic metals' net moments too large, a few by over half. A weak moment can be several times too large, and even a large one may not be real."], "caution": "Some of these results are doubtful; see the notes after them.", "values": {"magnetic_order": "ferromagnetic", "kind_of_order_is_decided_in_this_method": false, "net_moment_μB_per_formula_unit": 1.76, "magnetisation_T": 0.089, "site_moments_μB": {"Ta1": 0.09, "Ta2": 0.05, "Ta3": 0.08, "V1": 1.23, "V2": -0.08}, "spin_polarisation_at_fermi_level_percent": -14, "with_spin_orbit": {"sizes_of_spin_moments_μB": {"V": {"from": 0.08, "to": 1.22}}, "net_spin_moment_μB_per_formula_unit": 1.62}, "without_it_on_the_same_k_points": {"sizes_of_spin_moments_μB": {"V": {"from": 0.08, "to": 1.26}}, "net_spin_moment_μB_per_formula_unit": 1.81}, "list_of_orders": [{"order": "parallel spins", "energy_meV_per_magnetic_atom": 0}, {"order": "spins opposed in all of the V1–V1 pairs at 4.93 Å and none at 7.32 Å", "energy_meV_per_magnetic_atom": 10.7}, {"order": "spins opposed in none of the V1–V1 pairs at 4.93 Å and half at 7.32 Å", "energy_meV_per_magnetic_atom": 13.0}, {"order": "spins opposed in half of the V1–V1 pairs at 4.93 Å and half at 7.32 Å", "energy_meV_per_magnetic_atom": 14.7}]}, "structure": {"cell": {"a": 4.929, "b": 12.657, "c": 7.344}, "sites": [["Ta", "2a", 0, 0, 0], ["Ta", "4d", 0, 0.1169, 0.3549], ["Ta", "4e", 0.5, 0.1246, 0.1122], ["V", "2b", 0.5, 0, 0.4909], ["V", "8f", 0.2519, 0.1678, 0.74], ["Si", "2a", 0, 0, 0.6437], ["Si", "2b", 0.5, 0, 0.8306], ["Si", "4d", 0, 0.2043, 0.0347], ["Si", "4e", 0.5, 0.1956, 0.4403]], "relaxed_in": "r²SCAN", "starting_structure": "a calculated one from the Alexandria database"}, "ground_state": {"method": "r²SCAN", "program": "dft", "energy_above_hull_meV_per_atom": 12}, "notes_on_the_results": {"notes": ["By their coarse meshes of k-points, the list's energies can be several meV off.", "The polarisation is averaged over about 0.1 eV, and is negative since it favours the minority spin.", "The magnetic order is undecided, since the lowest states are too close to rank with confidence. One of them has opposed spins and no net moment, and the values are for another.", "This is the lowest state found from eight collinear starts. The list's distances and energies, per magnetic atom, are from rougher runs with fewer k-points, on the structure relaxed from parallel spins. With the two compared states relaxed and with the full k-points, the best other state lies 2.0 meV per magnetic atom higher. The list leaves out further states, from +14.9 up. The atoms that count as magnetic here are 1/5 of the V."]}}